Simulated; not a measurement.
{"formula": "Ba7PdAg4", "space_group": "Cm", "property": "Bader charges", "method": {"name": "r²SCAN, with Bader's analysis of the density", "program": "our DFT code", "known_error": "In our tests on over 100 crystals, our DFT code's and VASP's mean charges of an element differed by 0.01 e in the median, and by about 0.3 e at most, in perchlorates, where our DFT code's match a calculation with all the electrons."}, "notes": ["Sites are numbered by element in the order of the structure's list, and are given only where an element's atoms differ by 0.05 e or more.", "A Bader charge is not an oxidation state: in a salt it's usually smaller, and in an alloy it also counts how the atoms share the space.", "Our own script averages the atoms' charges, and gives any maximum of the density on a bond between two like atoms of a non-metal or metalloid to those atoms.", "Electrons between the atoms, as in an electride, count as an atom's unless the density has a maximum there."], "structure": {"cell": {"a": 15.725, "b": 4.663, "c": 14.347, "beta": 105.47}, "sites": [["Ba", "2a", 0, 0, 0], ["Ba", "2a", 0.0674, 0, 0.5573], ["Ba", "2a", 0.2839, 0, 0.4094], ["Ba", "2a", 0.3786, 0, 0.7263], ["Ba", "2a", 0.5357, 0, 0.2682], ["Ba", "2a", 0.6886, 0, 0.8256], ["Ba", "2a", 0.7585, 0, 0.1349], ["Pd", "2a", 0.145, 0, 0.2021], ["Ag", "2a", 0.0339, 0, 0.7783], ["Ag", "2a", 0.3334, 0, 0.9711], ["Ag", "2a", 0.7316, 0, 0.582], ["Ag", "2a", 0.9129, 0, 0.3471]], "relaxed_in": "r²SCAN", "starting_structure": "a calculated one from the Alexandria database"}, "values": {"mean_charges_e": {"Ba": 1.06, "Pd": -1.63, "Ag": -1.44}, "charges_of_unlike_sites_e": {"Ba1": 1.03, "Ba2": 1.04, "Ba3": 1.08, "Ba4": 1.05, "Ba5": 1.09, "Ba6": 1.03, "Ba7": 1.09, "Ag1": -1.47, "Ag2": -1.45, "Ag3": -1.53, "Ag4": -1.32}, "mean_basin_volumes_Å3": {"Ba": 37.1, "Pd": 44.0, "Ag": 50.8}}, "ground_state": {"method": "r²SCAN", "program": "our DFT code", "energy_above_hull_meV_per_atom": 64, "magnetic_order": "none"}, "run_times": {"this_property": ["Our DFT code, r²SCAN single point with Bader charges (12 atoms, 225 k-points): 71 s on 16 vCPUs (Intel Xeon)."]}}